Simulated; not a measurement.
{"formula": "MgGa2H2F6", "space_group": "P-3m1", "property": "electric field gradients and quadrupole couplings", "method": {"name": "r²SCAN+rVV10", "program": "dft", "known_error": "In our tests on 74 crystals, 83 quadrupole couplings of various elements lay typically 10% from the measured ones, and within 25% four times in five, though small ones can be far off."}, "notes": ["The gradients are for atoms at rest. Vzz is the tensor's principal value of largest size. A coupling is the size of eQVzz/h, for the isotope's tabulated quadrupole moment Q (Stone, IAEA, INDC(NDS)-0833, 2021).", "Our tests had no ²H.", "The remaining notes are on the crystal's structure and ground state.", "The gap of a halide in r²SCAN+rVV10 is typically 25 to 35% too narrow, by our tests."], "structure": {"cell": {"a": 5.585, "c": 5.748}, "sites": [["Mg", "1a", 0, 0, 0], ["Ga", "2d", "1/3", "2/3", 0.3383], ["H", "2d", "1/3", "2/3", 0.6032], ["F", "6i", 0.1662, 0.8338, 0.1977]], "relaxed_in": "r²SCAN+rVV10", "starting_structure": "a calculated one, made by putting other elements into a structure from the Materials Project or the Crystallography Open Database and relaxing it with the learned potential PET-OMat"}, "values": {"sites": {"Mg": {"Vzz_1e21_V_per_m2": 0.108, "asymmetry": 0.0, "isotope": "25Mg", "quadrupole_coupling_size_MHz": 0.519, "highest_NQR_line_MHz": 0.156}, "Ga": {"Vzz_1e21_V_per_m2": -14.7, "asymmetry": 0.0, "Vzz_axis": "along c (towards a neighbouring H)", "isotope": "69Ga", "quadrupole_coupling_size_MHz": 60.7, "highest_NQR_line_MHz": 30.3}, "H": {"Vzz_1e21_V_per_m2": 1.18, "asymmetry": 0.0, "isotope": "2H", "quadrupole_coupling_size_MHz": 0.082, "highest_NQR_line_MHz": 0.061}, "F": {"Vzz_1e21_V_per_m2": 12.1, "asymmetry": 0.02}}}, "ground_state": {"method": "r²SCAN+rVV10", "program": "dft", "energy_above_hull_meV_per_atom": 81, "magnetic_order": "none"}, "notes_on_the_results": {"notes": ["By Löwdin's projections, Ga's p orbital along the axis of Vzz holds 0.54 electrons, and the two across it 0.30 each on average. These counts move charge from anions to cations, so they compare only between sites with like neighbours, and to about 0.03 electron. In our tests such counts followed large changes of a gradient, but not always those of about 10%."]}, "run_times": {"this_property": ["r²SCAN+rVV10 single point with electric field gradients (11 atoms, 336 k-points): 13 s on 4 vCPUs (Intel Xeon).", "r²SCAN+rVV10 single point (11 atoms, 336 k-points): 17 s on 4 vCPUs (Intel Xeon).", "Together these used 2.0 vCPU-minutes."]}}